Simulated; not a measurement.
{"property": "how strain changes a hop's barrier", "host": "rutile GeO2", "formula": "GeO2", "defect": "Zr on a site of Ge paired with a vacancy of Ge", "symbol": "Zr_Ge–v_Ge", "method": "Plane-wave PAW DFT, in a supercell of 144 sites with one k-point away from Γ, Gaussian smearing of 0.01 eV and no symmetry, at 0 K and without vibrations, dispersion or spin–orbit coupling. The starts are the lowest form and the highest saddle of the lowest path for long-range travel that a search with elastic bands had found in r²SCAN, without strain and with an older build. That path keeps the vacancy within 5.2 Å of the guest. r²SCAN relaxed the atoms to 0.005 eV/Å without strain, and to 0.01 at each strain of the series. The saddle, to twice those forces, came from a minimum-mode search that tested its curvature and order once but not its ends, and was mostly followed by relaxations across that mode and our own Newton steps along it. HSE06 and PBEsol each moved the atoms again, without strain. Each method has its own lattice and elastic constants, and its cutoff's middle is 570 eV in r²SCAN, 510 eV in HSE06 and 510 eV in PBEsol. Each relaxed cell was searched for lower electronic states. A strained one starts from the unstrained structure and magnetic order, so another form may come lower under strain. Dipoles come from the stress less the perfect supercell's, averaged over the defect's own symmetry. Charged formation energies have Kumagai and Oba's correction, with r²SCAN's static permittivity and its slope in the strain. Their dipoles take the band edge's own slope, in place of the program's estimated offset. A barrier is a plain difference of energies.", "known_error": "This kind missed its check against measurements. The main methods missed five measured migration volumes, all small, by 93% of their mean size on average. Only one was in a host with a gap, germanium, where r²SCAN has the right sign but over twice the size. No saddle's anisotropy was checked. A migration volume can depend on the supercell's size, mostly in oxides and Ge. In r²SCAN a larger supercell changed 13 of 77 migration volumes by over 10% and 0.5 Å³, with a median of 19% among those. Ten of them were among the 32 in oxides, and two among the five in Ge.", "definitions": "Strain and stress are positive in tension. The conventional cell's a lies along x and its b in the plane of x and y, and tensors are listed as xx, yy, zz, yz, xz and xy. The elastic dipole is minus the formation energy's slope in the strain, with the atoms' chemical potentials fixed. The relaxation volume is that energy's slope in the pressure, where 1 Å³ is 6.24 meV/GPa. It's the crystal's change of volume at a fixed number of sites. An atom's listed neighbours are only its nearest, and may leave out bonds that are over about a tenth longer. So these volumes and the series leave out the new site that a vacancy's atom may take elsewhere, which its formation volume and enthalpy would include. A charged defect's values depend on where its electrons go, and have the Fermi level tied to the valence band's top unless they name the conduction band. Where a strain splits either edge, dipoles and slopes take its mean. The barrier is the saddle's energy over the lowest form's, which needn't lie beside it, and leaves out the defect's formation. The migration dipole is the saddle's less the mean over the lowest form's orientations, and a positive migration volume means that pressure raises the barrier. Under biaxial strain the crystal is a film on the named plane with a free face, and under uniaxial stress a bar along the named direction with free sides, both by linear elasticity. Slopes are for the printed orientation under each equivalent plane or direction. The series takes at each sign the one that lowers the energy most, as if the defect could turn, and does so for the form and the saddle separately, so it gives the easiest copy of this hop, which needn't be enough for long-range travel. The barrier's slopes hold only while a strain splits the lowest form's orientations by less than kT.", "notes": ["Another saddle on the path lay within 0.15 eV of this one, and could become the highest under strain.", "Another path's top lay within 0.15 eV of this saddle, and could come lower under strain.", "This charge needn't be the stable one at a given Fermi level.", "The series changes the barrier by more than the margin at which the search met another form. No such rival was strained, so at the larger strains this needn't be the barrier to travel.", "Without strain, one such path runs only along one line, or any equivalent one, and the search found none as low that spreads further."], "host_crystal": {"space_group": "P4_2/mnm", "a_b_c_Å": {"r²SCAN": [4.412, 4.412, 2.87], "HSE06": [4.408, 4.408, 2.861], "PBEsol": [4.428, 4.428, 2.884]}, "volume_per_atom_Å3": {"r²SCAN": 9.31, "HSE06": 9.27, "PBEsol": 9.42}, "bulk_modulus_GPa": {"r²SCAN": 241, "HSE06": 244, "PBEsol": 220}, "elastic_constants_in_r²SCAN_GPa": {"C11": 324, "C12": 181, "C13": 177, "C33": 581, "C44": 157, "C66": 259}, "band_gap_eV": {"r²SCAN": 2.5, "HSE06": 3.85, "PBEsol": 1.58}, "gap_under_pressure_meV_per_GPa": {"r²SCAN": 51.4, "HSE06": 52.8, "PBEsol": 51.4}}, "lowest_form": {"charge": -4, "net_spin_μB": 0, "structure_in_r²SCAN": {"point_group_within_0.1_Å": "mm2", "in_words": "One Zr has 2 O at 1.88 Å, 2 O at 2.07 Å and 2 O at 2.23 Å, and lies 0.36 Å from a site of Ge, which in the perfect crystal has 6 neighbours at a mean 1.89 Å. A site of Ge, which in the perfect crystal has 6 neighbours at a mean 1.89 Å, is empty, with 6 O at 1.98 to 2.01 Å from its middle.", "nearest_atoms_Å": ["Zr 0.00 0.00 -1.25", "O -1.04 1.04 -0.09", "O 1.04 -1.04 -0.09", "O 0.91 -0.91 2.75", "O -0.91 0.91 2.75", "O -1.42 -1.42 1.22", "O 1.42 1.42 1.22", "O -1.45 -1.45 -1.59", "O 1.45 1.45 -1.59", "O -0.89 0.89 -3.09", "O 0.89 -0.89 -3.09"]}, "Bader_charges_and_volumes_in_r²SCAN": "Zr +2.65 e and 9.7 Å³; the perfect host's Ge +2.61 e and 5.9 Å³; the perfect host's O -1.31 e and 11.0 Å³", "elastic_dipole_eV": {"r²SCAN": [35.1, 35.1, 21.3, 0.0, 0.0, 1.5], "HSE06": [35.7, 35.7, 22.2, 0.0, 0.0, 1.5], "PBEsol": [31.6, 31.6, 18.9, 0.0, 0.0, 1.7]}, "relaxation_volume_Å3": {"r²SCAN": 21.9, "HSE06": 22.2, "PBEsol": 21.6}, "relaxation_volume_with_the_Fermi_level_at_the_conduction_band_Å3": {"r²SCAN": -11.0, "HSE06": -11.7, "PBEsol": -11.3}}, "saddle": {"charge": -4, "net_spin_μB": 0, "structure_in_r²SCAN": {"point_group_within_0.1_Å": "1", "in_words": "One Zr has 6 O at 1.90 to 2.25 Å and 1 O at 2.42 Å, and lies 0.45 Å from a site of Ge, which in the perfect crystal has 6 neighbours at a mean 1.89 Å. One O has 1 Ge at 1.65 Å and 1 Ge at 1.83 Å, and lies 0.59 Å from a site of O, which in the perfect crystal has 3 neighbours at a mean 1.89 Å. One Ge lies between the sites, with 3 O at 1.65 to 1.81 Å. A site of Ge, which in the perfect crystal has 6 neighbours at a mean 1.89 Å, is empty, with 6 O at 1.89 to 2.06 Å from its middle. A site of Ge, which in the perfect crystal has 6 neighbours at a mean 1.89 Å, is empty, with 5 O at 1.82 to 2.01 Å and 1 O at 2.18 Å from its middle. The host's other largest moves are O by 0.37 Å and O by 0.34 Å.", "nearest_atoms_Å": ["O 0.10 -0.25 0.65", "Ge -1.15 0.10 -0.37", "Zr 2.35 0.57 0.35", "O -2.71 0.01 -1.12", "O -0.93 1.73 -1.10", "O -2.51 -0.07 1.75", "Ge 0.55 -1.49 1.91", "O 1.77 0.01 -1.37", "O 1.29 -2.23 -2.52", "O -0.87 1.83 1.89", "O -0.59 -0.34 -2.41", "O -1.01 -2.65 -0.97", "O 1.86 -0.12 2.16", "O -3.17 2.31 0.36", "O 1.50 -2.14 0.55", "O 1.24 2.32 0.39", "O 4.10 -0.54 0.40", "O 3.54 1.76 -1.10", "O 3.51 1.74 1.89"]}, "Bader_charges_and_volumes_in_r²SCAN": "Zr +2.65 e and 9.4 Å³; O -1.24 e and 10.8 Å³; Ge +2.45 e and 7.9 Å³", "elastic_dipole_eV": {"r²SCAN": [37.7, 30.5, 36.2, -8.2, 10.1, -8.8], "HSE06": [38.4, 32.0, 37.6, -8.5, 10.1, -8.7], "PBEsol": [33.5, 26.4, 31.0, -7.4, 9.6, -8.3]}, "relaxation_volume_Å3": {"r²SCAN": 22.9, "HSE06": 23.4, "PBEsol": 21.9}, "relaxation_volume_with_the_Fermi_level_at_the_conduction_band_Å3": {"r²SCAN": -10.0, "HSE06": -10.5, "PBEsol": -11.1}}, "hop": {"largest_moves_between_its_ends": "Ge by (0.9, -1.6, -1.3) Å", "barrier_eV": {"r²SCAN": 3.24, "HSE06": 3.32, "PBEsol": 3.01}, "migration_dipole_eV": {"r²SCAN": [2.7, -4.5, 15.0, -8.2, 10.1, -8.8], "HSE06": [2.8, -3.6, 15.5, -8.5, 10.1, -8.7], "PBEsol": [1.9, -5.2, 12.2, -7.4, 9.6, -8.3]}, "migration_volume_Å3": {"r²SCAN": 1.1, "HSE06": 1.3, "PBEsol": 0.3}, "slopes_of_the_barrier": {"meV_per_%_of_biaxial_strain": {"(0 0 1)": {"r²SCAN": 110, "HSE06": 102, "PBEsol": 109}}, "meV_per_%_of_strain_under_uniaxial_stress": {"[1 0 0]": {"r²SCAN": -24, "HSE06": -18, "PBEsol": -26}, "[0 1 0]": {"r²SCAN": 82, "HSE06": 75, "PBEsol": 80}}}, "classical_rates_with_an_assumed_prefactor_of_1e13_per_s": {"at_400_°C": {"log10_of_hops_per_s": {"r²SCAN": -11.3, "HSE06": -11.9, "PBEsol": -9.6}, "factor_at_1_GPa_of_pressure": {"r²SCAN": 0.89, "HSE06": 0.87, "PBEsol": 0.97}, "range_of_the_methods_in_decades": 2.3}}}, "agreement_of_the_methods": "Each of the defect's volumes and slopes has 3 methods. Of the 8 that aren't close to zero, they agree on every sign, and their range is a median 8% of the largest size.", "series_in_r²SCAN": {"hydrostatic_pressure": {"volume_change_%": [-1.5, 0.0, 1.5], "pressure_GPa": [3.79, 0.0, -3.44], "lowest_form": {"mean_distance_from_Zr_to_its_4_nearest_O_Å": [1.966, 1.976, 1.985], "mean_distance_from_an_empty_site_of_Ge_to_its_neighbours_Å": [1.975, 1.997, 2.02]}, "saddle": {"mean_distance_from_Zr_to_its_4_nearest_O_Å": [2.005, 2.012, 2.02], "mean_distance_from_an_empty_site_of_Ge_to_its_neighbours_less_any_that_has_left_its_site_Å": [1.966, 1.982, 1.999]}, "barrier_eV": [3.26, 3.244, 3.212]}, "biaxial_strain_on_(0 0 1)": {"strain_%": [-2.0, -1.0, 0.0, 1.0, 2.0], "stress_GPa": [-8.91, -4.21, 0.0, 3.72, 6.98], "volume_change_per_unit_strain": 1.39, "lowest_form": {"mean_distance_from_Zr_to_its_4_nearest_O_Å": [1.953, 1.964, 1.976, 1.988, 2.0], "mean_distance_from_an_empty_site_of_Ge_to_its_neighbours_Å": [1.955, 1.977, 1.997, 2.017, 2.035]}, "saddle": {"mean_distance_from_Zr_to_its_4_nearest_O_Å": [1.999, 2.005, 2.012, 2.02, 2.027], "mean_distance_from_an_empty_site_of_Ge_to_its_neighbours_less_any_that_has_left_its_site_Å": [1.961, 1.972, 1.982, 1.993, 2.002]}, "barrier_eV": [2.973, 3.121, 3.244, 3.342, 3.415]}, "uniaxial_stress_along_[1 0 0]_unless_another_is_named": {"strain_%": [-1.0, 0.0, 1.0], "stress_GPa": [-2.09, 0.0, 2.06], "volume_change_per_unit_strain": 0.37, "lowest_form": {"mean_distance_from_Zr_to_its_4_nearest_O_Å": [1.973, 1.976, 1.979], "mean_distance_from_an_empty_site_of_Ge_to_its_neighbours_Å": [1.992, 1.997, 2.003]}, "saddle": {"direction": ["[0 1 0]", null, "[1 0 0]"], "mean_distance_from_Zr_to_its_4_nearest_O_Å": [2.011, 2.012, 2.015], "mean_distance_from_an_empty_site_of_Ge_to_its_neighbours_less_any_that_has_left_its_site_Å": [1.98, 1.982, 1.986]}, "barrier_eV": [3.159, 3.244, 3.222]}}, "run_times": ["r²SCAN relaxation and search for lower states of the perfect supercell, in the DFT code (144 atoms): 155 s on 8 vCPUs (Intel Xeon).", "r²SCAN relaxation and search for lower states, in the DFT code (143 atoms): 311 s on 8 vCPUs (Intel Xeon).", "r²SCAN relaxations and searches for lower states under strain of the perfect supercell, in the DFT code, 4 runs (144 atoms): 183 to 333 s each on 8 vCPUs (AMD EPYC).", "r²SCAN relaxations and searches for lower states under strain, in the DFT code (143 atoms): 1,221 s on 8 vCPUs (Intel Xeon).", "r²SCAN saddle search and search for lower states, in the DFT code (143 atoms): 661 s on 8 vCPUs (Intel Xeon).", "r²SCAN saddle searches and searches for lower states under strain, in the DFT code (143 atoms): 1,772 s on 8 vCPUs (AMD EPYC 9755).", "HSE06 relaxation and search for lower states of the perfect supercell, in the DFT code (144 atoms): 21 s on one H200.", "HSE06 relaxation and search for lower states, in the DFT code (143 atoms): 43 s on one H100.", "HSE06 saddle search and search for lower states, in the DFT code (143 atoms): 30 s on one H100.", "PBEsol relaxation and search for lower states of the perfect supercell, in the DFT code (144 atoms): 51 s on 8 vCPUs (AMD EPYC).", "PBEsol relaxation and search for lower states, in the DFT code (143 atoms): 155 s on 8 vCPUs (Intel Xeon).", "PBEsol saddle search and search for lower states, in the DFT code (143 atoms): 194 s on 8 vCPUs (Intel Xeon)."]}